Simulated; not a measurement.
{"formula": "PdIrTeO6", "space_group": "P-31c", "property": "Mössbauer parameters", "of": {"nucleus": "193Ir"}, "method": {"name": "r²SCAN", "program": "dft", "known_error": "These runs use the DFT code's usual PAW data, as the ground state did."}, "notes": ["The hyperfine field rests on the calculated magnetic order, leaves out its orbital and dipolar parts, which can be as large, and isn't given as a value. It has hardly been tested at this nucleus, and may be several times off.", "Spin–orbit coupling is left out, which can move the gradients at and beside Ir and Te. In our tests it moved some heavy elements' by next to nothing, and Bi's in Bi₂Se₃ by over half.", "The gradients are those of the magnetic state, whose order, uneven filling of the orbitals or slight distortion can give a site a gradient or an asymmetry that the structure's symmetry forbids.", "The gradient at Ir depends on how its open d shell is filled, which spin–orbit coupling, left out here, can change. In our tests on four salts of Fe with nearly degenerate d orbitals, the splittings were mostly 1.6 to 3 times too large.", "The remaining notes are on the crystal's structure and ground state.", "Without a U, r²SCAN can turn an insulating oxide or halide with moments into a metal.", "r²SCAN can give a metal moments that are too large, or that the real one lacks, and can choose the wrong order."], "structure": {"cell": {"a": 5.199, "c": 9.028}, "sites": [["Pd", "2b", 0, 0, 0], ["Ir", "2c", "1/3", "2/3", 0.25], ["Te", "2d", "2/3", "1/3", 0.25], ["O", "12i", -0.0039, 0.3583, 0.1322]], "relaxed_in": "r²SCAN", "starting_structure": "a calculated one from the Alexandria database"}, "values": {"sites": {"Ir": {"isomer_shift_mm_per_s": -0.99, "quadrupole_splitting_mm_per_s": -1.36, "Vzz_1e21_V_per_m2": -8.83, "asymmetry": 0.01, "Vzz_axis": "along c", "contact_hyperfine_field_T": null}}}, "ground_state": {"method": "r²SCAN", "program": "dft", "energy_above_hull_meV_per_atom": 86, "magnetic_order": "ferrimagnetic"}, "notes_on_the_results": {"notes": ["The parameters are for atoms at rest. Velocities are for the γ ray of 73 keV. The splitting has the sign of eQVzz, for the ground level's tabulated quadrupole moment Q of +751 mb (Stone, IAEA, INDC(NDS)-0833, 2021).", "At Ir the calculation gives a contact hyperfine field of +19.5 T, counted as positive along the crystal's net spin moment.", "By Löwdin's projections in the DFT code, Ir's d orbitals hold 7.03 electrons, and dxy + dx²−y² − (dxz + dyz)/2 − dz² is −0.21, with z along the axis of Vzz. These counts move charge from anions to cations, so they compare only between sites with like neighbours, and to about 0.03 electron. A positive imbalance makes Vzz more positive, but uneven p orbitals, which aren't counted, often outweigh it.", "The isomer shift is against Ir metal, from the density at the nucleus by a straight line that is fitted to the measured shifts of 7 sites. So few sites make the known error itself unsure, and five of them are complex ions, which we calculated in salts of our own choice."]}, "run_times": {"this_property": ["r²SCAN single point with electric field gradients (18 atoms, 864 k-points, spin-polarised): 91 s on 16 vCPUs (Intel Xeon).", "r²SCAN single point with electric field gradients on a coarser k-mesh as a check (18 atoms, 432 k-points, spin-polarised): 54 s on 16 vCPUs (Intel Xeon).", "r²SCAN single point (18 atoms, 432 k-points, spin-polarised): 76 s on 16 vCPUs (AMD EPYC).", "Together these used 59 vCPU-minutes."]}}